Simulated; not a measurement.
{"material": "ZrO2 with Ge on 25% of the cation sites, stress-free", "wanted": "its permittivity, stiffness and piezoelectric constants", "series": ["ZrO2 with n Ge on cation sites, in a cell of 32 formula units, stress-free: the number n changes", "Fluorite oxides with 8 Ge on cation sites, in a cell of 32 formula units, stress-free: the host changes", "ZrO2 with 8 X on cation sites, in a cell of 32 formula units, stress-free: the element X changes"], "method": "Plane-wave PAW DFT in our DFT code, at 0 K, in a neutral periodic cell of 32 formula units, Zr24Ge8O64, with a smooth cutoff centred at 570 eV (510 in HSE06). Structures were searched with the learned potential PET-MAD, and relaxed on the forces of r²SCAN+rVV10. The cations are in one fixed quasi-random arrangement. The search for the tetragonal phase leans against forms in which Hf and Zr lose their eighth bond, so such a form can lie lower. The cell's edges are relaxed and its angles held, but for the monoclinic one. Values in r²SCAN, PBEsol, LDA and HSE06 are each relaxed again in that functional, on its own lattice. Gaps are between the last filled and the first empty level on four k-points that include Γ, after a search for lower electronic states. Optical permittivities and Born charges are by perturbation theory, on k-points that our DFT code refines. The ions' harmonic response, the stiffness and the Berry phases are by finite differences on the k-point (¼, ¼, ¼), and in HSE06 on those four points.", "definitions": "Permittivities are relative and at fixed strain, stiffnesses are at fixed field, and piezoelectric constants are the proper ones. All are those of one domain, with no part from moving walls, hopping defects or a change of phase. Axes 1, 2 and 3 are x, y and z, which lie along or near each cell's a, b and c. In the polar phase a is the long axis, and c points along the polarisation as counted from the fluorite structure. The tetragonal phase has a cell like the fluorite's, and its fourfold axis is that of its largest shift, which is usually a. d33f is along c, with the plane across it clamped. A mean is a third of the trace. The effective polar frequency is that at which one vibration with all the Born charges' strength would give the ions' part of the permittivity. The shifts are means along axis 3, for a field or a strain along it, and linearity is tested only there. Coordinations are Hoppe's effective ones.", "known_errors": ["Mean errors of r²SCAN+rVV10 against measurements at room temperature, with marks that were set beforehand: monoclinic and polar fluorites' static permittivity, 17% on 4 values (mark 25%); bulk yttria-stabilised zirconia's static permittivity, 21% on 4 values (mark 20%) and 44% on 1 change with doping, which misses; doped tetragonal and cubic films' static permittivity, 41% on 6 values (mark 25%), which misses; yttria-stabilised zirconia's optical permittivity, 9% on 1 value (mark 10%).", "For HfO2 and its alloys alone, the sizes were off by these amounts: static permittivity −31 to +145% (8 values).", "For ZrO2 and its alloys alone, the sizes were off by these amounts: static permittivity −11 to +27% (6 values); optical permittivity +9% (1 value).", "Laboratories differ by up to about half on these permittivities. Stiffnesses, piezoelectric constants, strained films and uncompensated vacancies weren't checked against measurements.", "Against denser k-meshes, in one or two doped cells, the semilocal permittivities, stiffnesses and e33 moved by 0.2% at most, and the shears' e by under 2%, but the one k-point splits tetragonal HfO2's two equal principal values by up to 6%.", "In 16 polar cells VASP, along our DFT code's patterns of shifts, differed on average by 2.9% in the ions' part of ε33, 3.7% in e33 and 0.6% in C33.", "In 3 doped hafnias, the standard deviation between two or three quasi-random arrangements was 0 to 2% in the monoclinic phase's mean static permittivity, 1 to 5% in the polar one's, 18 to 39% in the tetragonal one's and 7 to 43% in e33.", "In 5 doped zirconias, the standard deviation between two or three quasi-random arrangements was 0 to 1% in the monoclinic phase's mean static permittivity, 1 to 10% in the polar one's, 2 to 7% in the tetragonal one's and 3 to 32% in e33."], "doubts": ["Some of these results are doubtful; see the notes after them."], "phases": {"polar orthorhombic (Pca2₁)": {"not_found": "It relaxed to a structure nearer to the tetragonal phase. It ended 0.36 Å rms from the pure tetragonal phase, with 2 atoms over 0.7 Å from its sites, and 33% of the way to the Pbcn phase."}, "tetragonal (P4₂/nmc)": {"mean_static_permittivity": {"r²SCAN+rVV10": 30.2, "r²SCAN": 30.3, "PBEsol": 32.9, "LDA": 31.5, "HSE06": 30.2}, "static_permittivity's_principal_values": {"r²SCAN+rVV10": [18.0, 34.2, 38.4], "r²SCAN": [18.0, 35.5, 37.4], "PBEsol": [19.2, 38.6, 41.0], "LDA": [20.5, 35.8, 38.4], "HSE06": [17.9, 35.1, 37.7]}, "mean_optical_permittivity": {"r²SCAN+rVV10": 4.81, "r²SCAN": 4.78, "PBEsol": 5.27, "LDA": 5.27, "HSE06": 4.45}, "Hill_bulk_and_shear_moduli_GPa": {"r²SCAN+rVV10": [160, 48]}, "gap_eV": {"r²SCAN+rVV10": 3.81, "r²SCAN": 3.86, "PBEsol": 3.15, "LDA": 3.13, "HSE06": 5.12}, "lattice_constants_A": {"r²SCAN+rVV10": [5.262, 5.006, 5.039], "r²SCAN": [5.294, 5.02, 5.047], "PBEsol": [5.248, 5.005, 5.034], "LDA": [5.175, 4.962, 5.0], "HSE06": [5.293, 5.01, 5.03]}, "share_of_Hf_and_Zr_with_eight_bonds_of_those_that_vacancies_allow": {"r²SCAN+rVV10": 0.62, "r²SCAN": 0.58, "PBEsol": 0.62, "LDA": 0.67, "HSE06": 0.54}, "what_explains_them_in_r²SCAN+rVV10": {"volume_per_cation_site_A3": 33.18, "density_g_per_cm3": 5.934, "by_element": {"Ge": {"coordination": 4.5, "bond_A": 1.824, "bader_charge_e": 2.51, "mean_born_charge_e": 4.07, "shift_against_O_pm_per_MV_per_cm": 0.57}, "Zr": {"coordination": 6.3, "bond_A": 2.13, "bader_charge_e": 2.69, "mean_born_charge_e": 5.32, "shift_against_O_pm_per_MV_per_cm": 1.49}, "O": {"coordination": 2.5, "bond_A": 2.007, "bader_charge_e": -1.32, "mean_born_charge_e": -2.51}}, "largest_shear_stress_that_the_held_shape_leaves_GPa": 0.3, "anions'_mean_tetragonal_shift_along_a_b_c_A": [0.38, 0.09, 0.03], "effective_polar_frequency_per_cm": 259, "ions'_part_of_the_permittivity_33": {"linear": 30.5, "between fields of ±1 MV/cm": 30.7}}}, "monoclinic (P2₁/c)": {"mean_static_permittivity": {"r²SCAN+rVV10": 22.7, "r²SCAN": 22.1, "PBEsol": 23.6, "LDA": 22.3, "HSE06": 20.6}, "static_permittivity's_principal_values": {"r²SCAN+rVV10": [16.4, 22.9, 28.7], "r²SCAN": [16.5, 22.0, 27.6], "PBEsol": [17.2, 21.7, 32.0], "LDA": [16.5, 20.5, 30.1], "HSE06": [16.1, 20.6, 25.2]}, "mean_optical_permittivity": {"r²SCAN+rVV10": 4.75, "r²SCAN": 4.72, "PBEsol": 5.2, "LDA": 5.17, "HSE06": 4.4}, "Hill_bulk_and_shear_moduli_GPa": {"r²SCAN+rVV10": [167, 62]}, "gap_eV": {"r²SCAN+rVV10": 3.91, "r²SCAN": 3.89, "PBEsol": 3.18, "LDA": 3.28, "HSE06": 5.1}, "lattice_constants_A": {"r²SCAN+rVV10": [5.375, 5.03, 5.011], "r²SCAN": [5.398, 5.047, 5.03], "PBEsol": [5.358, 5.036, 5.026], "LDA": [5.302, 4.997, 4.988], "HSE06": [5.386, 5.038, 5.025]}, "what_explains_them_in_r²SCAN+rVV10": {"angles_deg": [90.0, 90.0, 96.3], "volume_per_cation_site_A3": 33.67, "density_g_per_cm3": 5.848, "by_element": {"Ge": {"coordination": 5.4, "bond_A": 1.897, "bader_charge_e": 2.52, "mean_born_charge_e": 4.38, "shift_against_O_pm_per_MV_per_cm": 0.67}, "Zr": {"coordination": 6.0, "bond_A": 2.107, "bader_charge_e": 2.68, "mean_born_charge_e": 5.26, "shift_against_O_pm_per_MV_per_cm": 0.83}, "O": {"coordination": 2.8, "bond_A": 2.036, "bader_charge_e": -1.32, "mean_born_charge_e": -2.52}}, "largest_shear_stress_that_the_held_shape_leaves_GPa": 1.5, "effective_polar_frequency_per_cm": 311, "ions'_part_of_the_permittivity_33": {"linear": 19.2, "between fields of ±1 MV/cm": 19.2}}}}, "changes": {"from": "ZrO2, stress-free", "the tetragonal phase's mean static permittivity": {"r²SCAN+rVV10": -18.5, "r²SCAN": -26.5, "PBEsol": -18.6, "LDA": -8.7, "HSE06": -22.1, "methods_agree_on_the_sign": "yes"}, "the monoclinic phase's mean static permittivity": {"r²SCAN+rVV10": 2.9, "r²SCAN": 2.0, "PBEsol": 3.0, "LDA": 2.8, "HSE06": 1.4, "methods_agree_on_the_sign": "yes"}}, "r²SCAN+rVV10_structure_of_the_tetragonal_phase": {"cell_A": [[10.524, 0.0, 0.0], [0.0, 10.012, 0.0], [0.0, 0.0, 10.078]], "fractional_positions": {"Ge": "0.9827 0.0176 0.9914; 0.2064 0.5202 0.2459; 0.5323 0.2554 0.2500; 0.4905 0.4523 0.4902; 0.4927 0.7499 0.7626; 0.7388 0.4947 0.2466; 0.7544 0.4995 0.7572; 0.8047 0.7718 0.9823", "Zr": "0.9820 0.0038 0.4938; 0.0060 0.2560 0.2529; 0.0091 0.2465 0.7591; 0.9956 0.5065 0.9933; 0.0055 0.4981 0.4999; 0.9966 0.7722 0.2322; 0.0106 0.7547 0.7286; 0.2514 0.0173 0.2551; 0.2632 0.0156 0.7652; 0.2671 0.2749 0.0188; 0.2491 0.2518 0.5056; 0.2500 0.5134 0.7492; 0.2526 0.7729 0.9998; 0.2515 0.7655 0.4970; 0.5092 0.0044 0.0232; 0.4904 0.0014 0.5091; 0.5105 0.2574 0.7637; 0.4841 0.5252 0.0119; 0.4943 0.7267 0.2766; 0.7292 0.9787 0.2673; 0.7405 0.9925 0.7558; 0.7528 0.2520 0.0033; 0.7557 0.2505 0.5021; 0.7411 0.7252 0.5180", "O": "0.1697 0.1683 0.1523; 0.0961 0.1301 0.3876; 0.1514 0.1303 0.6428; 0.0980 0.1013 0.8891; 0.0871 0.4064 0.1393; 0.1660 0.3844 0.3695; 0.1048 0.3732 0.6280; 0.1576 0.3624 0.8771; 0.1463 0.6487 0.1194; 0.0650 0.6092 0.3411; 0.1522 0.6232 0.6037; 0.0813 0.6042 0.8448; 0.0813 0.9087 0.0949; 0.1451 0.8675 0.3429; 0.0931 0.8698 0.5884; 0.1727 0.8485 0.8300; 0.4208 0.1543 0.1556; 0.3393 0.1059 0.4074; 0.4004 0.1506 0.6404; 0.3618 0.1339 0.8988; 0.3252 0.4367 0.1304; 0.4279 0.3464 0.3640; 0.3538 0.4142 0.5938; 0.4064 0.3850 0.8705; 0.4080 0.6870 0.1087; 0.3151 0.6209 0.3482; 0.3858 0.6638 0.6572; 0.3206 0.6118 0.9024; 0.3312 0.9317 0.0949; 0.3928 0.8689 0.3725; 0.3376 0.9115 0.6077; 0.4195 0.8760 0.8670; 0.6707 0.1108 0.1212; 0.5913 0.1270 0.3666; 0.6500 0.1056 0.6170; 0.6094 0.1274 0.8772; 0.5792 0.3460 0.0985; 0.6692 0.3620 0.3398; 0.5933 0.3536 0.5908; 0.6669 0.3846 0.8555; 0.6279 0.5956 0.1622; 0.5553 0.6027 0.4324; 0.6692 0.6000 0.6503; 0.5664 0.6399 0.8747; 0.5745 0.8841 0.1680; 0.6365 0.8641 0.4095; 0.5887 0.8563 0.6600; 0.6795 0.8719 0.9161; 0.9230 0.1421 0.1072; 0.8422 0.1151 0.3701; 0.8975 0.1369 0.6219; 0.8546 0.1076 0.8783; 0.8368 0.3958 0.1410; 0.9130 0.3497 0.4064; 0.8476 0.3899 0.6528; 0.9108 0.3538 0.9023; 0.8933 0.6549 0.0895; 0.8110 0.6034 0.3606; 0.9107 0.6420 0.5948; 0.8357 0.6218 0.8593; 0.8366 0.8822 0.1256; 0.8877 0.8636 0.3766; 0.8450 0.8749 0.6351; 0.9267 0.8664 0.8895"}}, "notes_on_the_results": {"doubts": ["In every method the tetragonal cell has distorted with the cell's own period, and only 54 to 67% of the Hf and Zr that could have eight bonds keep them. That can halve its permittivity.", "In every method the monoclinic cell lies 28 to 35% of the way from the pure phase to the polar phase, so its permittivity can be far from an undistorted one's."]}, "run_times": ["one phase's search with PET-MAD, and its r²SCAN+rVV10 relaxations in our DFT code, 3 runs (96 atoms): 272 to 666 s each on 4 vCPUs (AMD EPYC).", "one phase's search with PET-MAD, and its r²SCAN+rVV10 relaxations in our DFT code, 3 runs (96 atoms): 351 to 1,003 s each on 8 vCPUs (AMD EPYC).", "r²SCAN+rVV10 relaxations and responses to fields and strains, for 2 phases, in our DFT code (96 atoms): 1,306 s on 16 vCPUs (AMD EPYC).", "the phases relaxed again in r²SCAN, in our DFT code, with steps from PET-MAD (96 atoms): 88 s on 8 vCPUs (AMD EPYC).", "r²SCAN relaxations and responses to fields and strains, for 2 phases, in our DFT code (96 atoms): 598 s on 16 vCPUs (AMD EPYC).", "the phases relaxed again in PBEsol, in our DFT code, with steps from PET-MAD (96 atoms): 110 s on 8 vCPUs (AMD EPYC).", "PBEsol relaxations and responses to fields and strains, for 2 phases, in our DFT code (96 atoms): 389 s on 16 vCPUs (AMD EPYC).", "the phases relaxed again in LDA, in our DFT code, with steps from PET-MAD (96 atoms): 131 s on 8 vCPUs (AMD EPYC).", "LDA relaxations and responses to fields and strains, for 2 phases, in our DFT code (96 atoms): 344 s on 16 vCPUs (AMD EPYC).", "HSE06 relaxations and responses to fields and strains, for 2 phases, in our DFT code (96 atoms): 174 s on one H200."]}